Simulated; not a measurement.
{"formula": "YTi(PO4)2", "space_group": "C2", "property": "Bader charges", "method": {"name": "r²SCAN+U (U = 1.4 eV on Ti), with Bader's analysis of the density", "program": "our DFT code", "known_error": "In our tests on over 100 crystals, our DFT code's and VASP's mean charges of an element differed by 0.01 e in the median, and by about 0.3 e at most, in perchlorates, where our DFT code's match a calculation with all the electrons."}, "notes": ["Sites are numbered by element in the order of the structure's list, and are given only where an element's atoms differ by 0.05 e or more.", "A Bader charge is not an oxidation state: in a salt it's usually smaller, and in an alloy it also counts how the atoms share the space.", "Our own script averages the atoms' charges, and gives any maximum of the density on a bond between two like atoms of a non-metal or metalloid to those atoms.", "The remaining notes are on the crystal's structure and ground state.", "r²SCAN+U can choose the wrong magnetic order, or give one to a crystal that really has none.", "A U can give moments to a compound with one d electron that really has none, as it does the metal SrVO₃, and VO₂, whose ions really pair."], "caution": "The crystal's structure or ground state is in some doubt; see the notes after the results.", "values": {"mean_charges_e": {"Y": 2.37, "Ti": 2.14, "P": 3.89, "O": -1.54}, "charges_of_unlike_sites_e": {"O1": -1.54, "O2": -1.55, "O3": -1.56, "O4": -1.5}, "mean_basin_volumes_Å3": {"Y": 12.7, "Ti": 8.5, "P": 2.8, "O": 14.7}}, "structure": {"cell": {"a": 7.818, "b": 5.245, "c": 7.04, "beta": 92.36}, "sites": [["Y", "2a", 0, 0, 0], ["Ti", "2b", 0, 0.9534, 0.5], ["P", "4c", 0.1362, 0.4493, 0.2628], ["O", "4c", 0.0068, 0.2262, 0.2809], ["O", "4c", 0.0451, 0.7112, 0.2566], ["O", "4c", 0.2206, 0.3978, 0.0741], ["O", "4c", 0.2424, 0.9406, 0.5633]], "relaxed_in": "r²SCAN+U (U = 1.4 eV on Ti)", "starting_structure": "a calculated one from the Alexandria database"}, "ground_state": {"method": "r²SCAN+U", "program": "our DFT code", "energy_above_hull_meV_per_atom": 44, "magnetic_order": "ferromagnetic", "kind_of_order_is_decided_in_this_method": false}, "notes_on_the_results": {"notes": ["The remaining notes are on the crystal's structure and ground state.", "The crystal's relaxation moved far from the starting structure.", "The magnetic order is undecided, since the lowest states are too close to rank with confidence.", "The gap depends on the order: in r²SCAN+U and on the same k-points, another state, with opposed spins and no net moment, has a gap that is 0.15 eV wider."]}, "run_times": {"this_property": ["Our DFT code, r²SCAN+U single point with Bader charges (12 atoms, 288 k-points, spin-polarised): 33 s on 16 vCPUs (AMD EPYC)."]}}